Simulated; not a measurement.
{"formula": "NbTe2", "space_group": "P-6m2", "property": "magnetic ground state among collinear orders", "method": {"name": "r²SCAN+rVV10", "program": "dft", "known_error": "On metals with no moment on V to Ni or in an f shell in our tests, it told rightly whether a magnet has a net moment or is an antiferromagnet in 4 of 7, gave moments to 7 of 18 that have no magnetic order, and made weak magnets' moments several times too large. Its competing phases and elements may have used any of our builds. Put on one zero, their energies agreed within 0.13 meV per atom in nine of ten, but about one magnetic run in fifty ended in another state."}, "notes": ["The moments are spins alone, and a site's is that within a sphere whose radius is about 0.4 of its atom's shortest bond.", "A label such as Nb1 counts that element's sites, in the structure's order.", "The values with spin–orbit coupling rest on a further run, with no atom moved and the spins started along c. All the others leave it out.", "r²SCAN+rVV10 can give a metal moments that are too large, or that the real one lacks, and can choose the wrong order."], "caution": "Some of these results are doubtful; see the notes after them.", "structure": {"cell": {"a": 3.709, "c": 27.707}, "sites": [["Nb", "1a", 0, 0, 0], ["Nb", "1d", "1/3", "2/3", 0.5], ["Nb", "2g", 0, 0, 0.249], ["Te", "2g", 0, 0, 0.4343], ["Te", "2h", "1/3", "2/3", 0.0656], ["Te", "2i", "2/3", "1/3", 0.1838], ["Te", "2i", "2/3", "1/3", 0.315]], "relaxed_in": "r²SCAN+rVV10", "starting_structure": "a calculated one from the Open Quantum Materials Database"}, "values": {"magnetic_order": "ferrimagnetic", "kind_of_order_is_decided_in_this_method": false, "net_moment_μB_per_formula_unit": 0.42, "magnetisation_T": 0.06, "site_moments_μB": {"Nb1": -0.6, "Nb2": 0.62, "Nb3": 0.59}, "spin_polarisation_at_fermi_level_percent": -25, "with_spin_orbit": {"sizes_of_spin_moments_μB": {"Nb": 0.52}, "net_spin_moment_μB_per_formula_unit": 0.36}, "without_it_on_the_same_k_points": {"sizes_of_spin_moments_μB": {"Nb": 0.57}, "net_spin_moment_μB_per_formula_unit": 0.38}, "list_of_orders": [{"order": "the ground state's order (spins opposed in none of the Nb1–Nb1 pairs at 3.71 Å, all of the Nb1–Nb3 pairs at 6.89 Å and none of the Nb2–Nb3 pairs at 7.27 Å)", "energy_meV_per_magnetic_atom": -1.0}, {"order": "spins opposed in none of the Nb1–Nb1 pairs at 3.71 Å, all of the Nb1–Nb3 pairs at 6.89 Å and all of the Nb2–Nb3 pairs at 7.27 Å", "energy_meV_per_magnetic_atom": -0.6}, {"order": "spins opposed in none of the Nb1–Nb1 pairs at 3.71 Å, half of the Nb1–Nb3 pairs at 6.89 Å and half of the Nb2–Nb3 pairs at 7.27 Å", "energy_meV_per_magnetic_atom": -0.1}, {"order": "parallel spins", "energy_meV_per_magnetic_atom": 0}]}, "ground_state": {"method": "r²SCAN+rVV10", "program": "dft", "energy_above_hull_meV_per_atom": 0}, "notes_on_the_results": {"notes": ["By their coarse meshes of k-points, the list's energies can be several meV off.", "The polarisation is averaged over about 0.1 eV, and is negative since it favours the minority spin.", "The magnetic order is undecided, since the lowest states are too close to rank with confidence. One of them has opposed spins and no net moment, and the values are for another. Spins are parallel out to 6.42 Å, and opposed in all of the Nb1–Nb3 pairs at 6.90 Å and in none of the Nb2–Nb3 pairs at 7.28 Å.", "This is the lowest state found from 11 collinear starts. The list's distances and energies, per Nb, are from rougher runs with fewer k-points, on the structure relaxed from parallel spins. With the two compared states relaxed and with the full k-points, this state lies 0.3 meV per Nb below parallel spins. The list leaves out further states, from +0.7 up.", "Spin–orbit coupling takes the ground state's density of states at the Fermi level from 0.43 to 0.51 per eV per atom."]}}